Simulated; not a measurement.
{"formula": "K2TlGaBr4", "space_group": "P2/m", "property": "refractive index and optical absorption", "method": {"name": "r²SCAN+rVV10 by independent particles, moved to HSE06's gap, without excitons, local fields, phonons or spin–orbit coupling", "program": "dft", "known_error": "In our tests on 54 crystals with direct gaps over 1.2 eV, it missed the refractive index measured below the gap by 3% on average, while Abbe numbers were about a quarter too high, and absorption near the edge was often only half the measured."}, "notes": ["If p, d or f levels of Tl form a band edge, spin–orbit coupling mixes them, which can shrink the spread between polarisations.", "The onsets share the error of HSE06's gap. In our tests on 150 semiconductors to which it gave 1 to 4 eV, HSE06 missed the measured gap by 0.3 eV on average, and was up to about 1 eV too narrow in ionic ones.", "In our tests on five halides of Tl or Pb, HSE06's gap with the coupling was 0.4 to 1.0 eV narrower than the measured one.", "Coordinates of k are in the reciprocal axes of the conventional cell.", "The remaining notes are on the crystal's structure and ground state.", "Without spin–orbit coupling, the gap in r²SCAN+rVV10 of a halide of Tl or Pb is typically about 10% too narrow.", "With spin–orbit coupling a gap in r²SCAN+rVV10 is usually too narrow, so it needn't be nearer the real one than the gap without."], "caution": "Some of these results are doubtful; see the notes after them.", "values": {"refractive_index_at_long_wavelengths": 1.91, "electronic_permittivity": 3.64, "refractive_index_at_589_nm": 1.97, "birefringence_at_long_wavelengths": 0.001, "birefringence_at_589_nm": 0.001, "abbe_number": 19, "onset_of_direct_absorption_at_1_per_μm_eV": 4.02, "onset_above_band_gap_eV": 0.12, "onset_of_direct_absorption_at_10_per_μm_eV": 4.59, "direct_absorption_at_589_nm_per_μm": 0, "efficiency_of_an_ideal_solar_cell_0.5_μm_thick_by_direct_absorption_percent": 0.0}, "structure": {"cell": {"a": 7.964, "b": 4.581, "c": 7.945, "beta": 109.36}, "sites": [["K", "1a", 0, 0, 0], ["K", "1f", 0, 0.5, 0.5], ["Tl", "1e", 0.5, 0.5, 0], ["Ga", "1g", 0.5, 0, 0.5], ["Br", "2m", 0.2486, 0, 0.7408], ["Br", "2n", 0.2547, 0.5, 0.26]], "relaxed_in": "r²SCAN+rVV10", "starting_structure": "a calculated one from the Alexandria database"}, "ground_state": {"method": "r²SCAN+rVV10", "program": "dft", "energy_above_hull_meV_per_atom": 84, "magnetic_order": "none"}, "notes_on_the_results": {"notes": ["Every transition is moved up by 0.53 eV, which makes the least direct gap 3.90 eV, as in HSE06. That is also its band gap.", "The transition across r²SCAN+rVV10's least direct gap, at the zone-boundary point k = (0.5, 0, 0), is allowed: its Kane energy 2|p|²/m is 1.33 eV, as a mean over polarisations.", "Some polarisation reaches 1 per μm at 3.92 eV, and at 4.50 eV all of them do, a spread of 0.58 eV. The first polarisation lies perpendicular to the bc plane and the last along b, 90° apart.", "Up to 11 eV, the mean ε₂, smoothed by 0.1 eV, has peaks of 8.4 at 6.1 eV, 5.8 at 7.3 eV and 3.1 at 8.8 eV.", "Spin–orbit coupling, which is left out, narrows the least direct gap by 0.11 eV, and may move the onsets by as much."]}, "run_times": {"this_property": ["HSE06 single point with band energies (8 atoms, 16 k-points, bands at 2 k-points): 11 s on 16 vCPUs (Intel Xeon).", "r²SCAN+rVV10 single point with independent-particle optics (8 atoms, 54 k-points, 84 bands, k·p interpolation between the k-points): 56 s on 4 vCPUs (Intel Xeon).", "r²SCAN+rVV10 single point with independent-particle optics (8 atoms, 54 k-points, 1 k-point for the optics, 20 empty bands): 33 s on 4 vCPUs (Intel Xeon).", "Together these used 8.9 vCPU-minutes."]}}